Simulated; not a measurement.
{"formula": "C14H12O4S", "space_group": "Cc", "property": "spin–orbit splittings at the band edges", "method": {"name": "r²SCAN with spin–orbit coupling", "program": "dft", "known_error": "In our tests on 11 semiconductors with no atom heavier than tellurium, r²SCAN's split-off energies were typically 5% under the measured ones (in Carrier and Wei, arXiv:cond-mat/0403409), while its gaps are usually too narrow, and its spin splittings have had only one test against measurement (Sakano et al., arXiv:1205.3005)."}, "notes": ["The bands, and so the gap, were made self-consistent with spin–orbit coupling, with no atom moved.", "Coordinates of k are in the reciprocal axes of the conventional cell.", "The remaining notes are on the crystal's structure and ground state.", "In a crystal of molecules, the gap in r²SCAN+rVV10 was typically 35 to 45% narrower than by G₀W₀ in our tests."], "values": {"r²SCAN_gap_without_the_coupling_eV": 2.78, "r²SCAN_gap_with_the_coupling_eV": 2.78, "valence_top_at": "near k = (0.46, 0.38, 0.04)", "conduction_bottom_at": "Γ", "valence_spin_splitting_meV": 0, "valence_spin_splitting_coefficient_α_eV_Å": "under 0.05", "conduction_spin_splitting_meV": 0, "conduction_spin_splitting_coefficient_α_eV_Å": "under 0.05"}, "structure": {"cell": {"a": 7.732, "b": 14.651, "c": 10.453, "beta": 95.21}, "sites": [["C", "4a", 0, 0.0067, 0], ["C", "4a", -0.0049, 0.1752, 0.7235], ["C", "4a", 0.0197, 0.4433, 0.0241], ["C", "4a", 0.0475, 0.0835, 0.9158], ["C", "4a", 0.1398, 0.2279, 0.7635], ["C", "4a", 0.1917, 0.1381, 0.9537], ["C", "4a", 0.2393, 0.2099, 0.8788], ["C", "4a", 0.2503, 0.1433, 0.3179], ["C", "4a", 0.2685, 0.2105, 0.4156], ["C", "4a", 0.336, 0.0621, 0.3126], ["C", "4a", 0.3667, 0.2092, 0.5306], ["C", "4a", 0.4599, 0.0242, 0.406], ["C", "4a", 0.45, 0.3969, 0.3002], ["C", "4a", 0.4827, 0.1395, 0.5919], ["H", "4a", 0.0125, 0.4588, 0.3797], ["H", "4a", -0.1005, 0.0366, 0.4518], ["H", "4a", 0.1136, -0.0357, 0.0283], ["H", "4a", 0.1118, 0.4862, 0.0811], ["H", "4a", 0.1584, 0.1614, 0.2372], ["H", "4a", 0.194, 0.2722, 0.3944], ["H", "4a", 0.2702, 0.1233, 0.0423], ["H", "4a", 0.3063, 0.0206, 0.2272], ["H", "4a", 0.3529, 0.2507, 0.9078], ["H", "4a", 0.3358, 0.4371, 0.2705], ["H", "4a", 0.4536, 0.4671, 0.5887], ["H", "4a", 0.4168, 0.3086, 0.1352], ["O", "4a", 0.0515, 0.3472, 0.2023], ["O", "4a", 0.0609, 0.3362, 0.5706], ["O", "4a", 0.2626, 0.3944, 0.7502], ["O", "4a", 0.3682, 0.2874, 0.6063], ["S", "4a", 0.1965, 0.3203, 0.671]], "relaxed_in": "r²SCAN+rVV10", "starting_structure": "a measured one from the Crystallography Open Database"}, "ground_state": {"method": "r²SCAN+rVV10", "program": "dft", "energy_above_hull_meV_per_atom": 261, "magnetic_order": "none"}, "notes_on_the_results": {"notes": ["Without the coupling, neither edge is a threefold level that lies clear of the other bands, so no split-off energy is given.", "Spins at the valence edge: the band's two branches lie within 1 meV of each other. Near the zone-boundary point k = (0.5, 0.5, 0) they have no splitting that is linear in k, or one with a coefficient under 0.05 eV Å. The fit gives about 0.008, which is too small to be resolved here.", "Spins at the conduction edge: the band's two branches lie within 1 meV of each other. Near Γ they have no splitting that is linear in k, or one with a coefficient under 0.05 eV Å.", "The remaining notes are on the crystal's structure and ground state.", "Its volume ends 7% smaller than in the measured structure from which it began. The calculation leaves out thermal and zero-point expansion."]}, "run_times": {"this_property": ["r²SCAN single point, 2 runs (62 atoms): 10 s (18 k-points) and 20 s (75 k-points) on 16 vCPUs (AMD EPYC).", "r²SCAN single point with band energies, 2 runs (62 atoms, 18 k-points): 26 s (bands at 35 k-points) and 31 s (bands at 46 k-points) on 16 vCPUs (AMD EPYC).", "r²SCAN+SOC single point with band energies (62 atoms, 18 k-points, with a search for the band edges over many further k-points): 1.8 min on 16 vCPUs (AMD EPYC).", "Together these used 51 vCPU-minutes."]}}